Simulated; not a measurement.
{"formula": "EuZnSn", "space_group": "Pnma", "property": "Mössbauer parameters", "of": {"nucleus": "151Eu"}, "method": {"name": "r²SCAN", "program": "dft", "known_error": "In our tests its isomer shifts missed 26 measured ones by 1.3 mm/s on average, of a range of 14."}, "notes": ["The parameters are for atoms at rest. Velocities are for the γ ray of 21.54 keV. The coupling is eQVzz, for the ground level's tabulated quadrupole moment Q of +903 mb (Stone, IAEA, INDC(NDS)-0833, 2021).", "The isomer shift is against EuF₃, from the density at the nucleus by a straight line that is fitted to the measured shifts of 26 sites. It spreads the shifts of Eu(II) about half as widely again as they are measured. For Eu(III) it has held only in oxides and a fluoride. Beside Cl and Br, r²SCAN left that ion partly divalent, and its shift 4 mm/s too low. We haven't compared this nucleus's calculated couplings with measured ones.", "Spin–orbit coupling is left out, which can move the gradients at and beside Eu and Sn. In our tests it moved some heavy elements' by next to nothing, and Bi's in Bi₂Se₃ by over half.", "The gradients are those of the magnetic state, whose order, uneven filling of the orbitals or slight distortion can give a site a gradient or an asymmetry that the structure's symmetry forbids.", "In a metal, Eu that is really trivalent or of intermediate valence can come out too nearly divalent, with a shift that is several mm/s too low.", "The remaining notes are on the crystal's structure and ground state.", "A real form can lie above another if it is made at high pressure or temperature. DFT can also misrank two forms, as r²SCAN puts rutile above anatase, and hcp Co above bcc.", "r²SCAN puts Eu's filled 4f levels too high, which narrows the gap of a compound of divalent Eu or closes it, and its volume can be 5% too small.", "r²SCAN can choose the wrong magnetic order in a metal."], "caution": "The crystal's structure or ground state is in some doubt; see the notes after the results.", "values": {"sites": {"Eu": {"isomer_shift_mm_per_s": -9.7, "quadrupole_coupling_mm_per_s": 3.62, "Vzz_1e21_V_per_m2": 2.88, "asymmetry": 0.17, "Vzz_axis": "at 56° to its shortest bond (to Zn)"}}}, "structure": {"cell": {"a": 7.793, "b": 4.737, "c": 8.072}, "sites": [["Eu", "4c", 0.0031, 0.25, 0.2136], ["Zn", "4c", 0.3203, 0.25, 0.9168], ["Sn", "4c", 0.2113, 0.25, 0.5904]], "relaxed_in": "r²SCAN", "starting_structure": "a calculated one from the Materials Project"}, "measured": ["The measured isomer shift of its Eu atoms is −10.9 mm/s, against EuF₃, by Mössbauer spectroscopy (Ernet et al., Journal of Materials Chemistry, 1997)."], "ground_state": {"method": "r²SCAN", "program": "dft", "energy_above_hull_meV_per_atom": 8, "magnetic_order": "ferromagnetic"}, "notes_on_the_results": {"notes": ["No hyperfine field is given, since in our tests at Eu and Gd its contact part was 3 to 8 times the whole measured field.", "The remaining notes are on the crystal's structure and ground state.", "The crystal lies 8 meV per atom above another structure of this formula, one built by analogy with a form of CaZnSn, in space group P6_3mc.", "Spin–orbit coupling takes the ground state's density of states at the Fermi level from 0.30 to 0.48 per eV per atom."]}, "run_times": {"this_property": ["r²SCAN single point with electric field gradients, 2 runs (12 atoms, spin-polarised): 49 s (300 k-points) and 89 s (648 k-points) on 16 vCPUs (AMD EPYC)."]}}